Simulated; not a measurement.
{"formula": "K2InTe2", "space_group": "Cmc2_1", "property": "optical response and colour of a metal", "method": {"name": "r²SCAN+rVV10", "program": "dft", "known_error": "In our tests on 21 metals, its reflectance near 633 nm missed the measured one by 4 percentage points in the median, but by 19 to 28 in copper, TiN and AuAl₂, and in an earlier test by 38 in VN."}, "notes": ["The spectrum is that of independent particles, without local fields or spin–orbit coupling. The free electrons' damping isn't calculated, but taken as 0.1 eV. The transitions between bands are smeared by 0.1 eV, and their lifetimes, which would smooth peaks and dips, are left out.", "A reflectance is a flat surface's at normal incidence, and the colour is that of its mirror reflection in daylight. They and ε are means over polarisations. The film is free-standing and has that mean ε, and the sunlight is AM1.5G. The sphere is far smaller than the wavelength, and a value for a range is a mean over photon energy. The dip is the lowest clear local minimum from 390 to 750 nm, and its place is only rough.", "The lowest plasmon is taken as the first energy at which ε₁ rises through zero with an ε₂ under 2, or under 5 if that zero is sharp. The strongest peak of energy loss can lie far higher. Over 8 eV ε₁ often grazes zero, so the plasmon can be many eV wide, and another zero could have counted. Its energy hasn't been tested against measurement."], "caution": "Some of these results are doubtful; see the notes after them.", "values": {"unscreened_plasma_energy_of_free_electrons_eV": 2.73, "least_unscreened_plasma_energy_over_polarisations_eV": 0.2, "polarisation_of_plasmon_and_onset": "along a", "lowest_plasmon_eV": 10.79, "interband_onset_eV": 1.6, "reflectance_percent": {"450 nm": 25, "550 nm": 22, "633 nm": 22, "650 nm": 22}, "permittivity_at_633_nm": {"ε1": 5.7, "ε2": 1.8}, "dip_in_reflectance": {"wavelength_nm": 710, "reflectance_percent": 21}, "interband_ε2": {"0.5 eV": 0.13, "0.75 eV": 0.0, "1 eV": 0.0, "1.25 eV": 0.0, "1.5 eV": 0.22, "2 eV": 1.8, "3 eV": 4.0, "5 eV": 6.4}, "colour_CIELAB": {"L*": 54, "a*": 2, "b*": -4, "C*": 5}, "sunlight_absorbed_by_an_opaque_piece_percent": 69, "daylight_through_a_10_nm_film_percent": 74, "width_of_hyperbolic_range_eV": 1.26, "absorption_of_a_small_sphere_in_water_um2_per_um3": {"400 to 700 nm": 10, "700 to 1350 nm": 10}, "mean_interband_ε2_from_800_to_2500_nm": 0.04}, "structure": {"cell": {"a": 5.506, "b": 18.057, "c": 7.459}, "sites": [["K", "4a", 0, 0.014, 0], ["K", "4a", 0, 0.1999, 0.2428], ["In", "4a", 0, 0.3999, 0.1654], ["Te", "4a", 0, 0.1607, 0.7196], ["Te", "4a", 0, 0.4385, 0.7721]], "relaxed_in": "r²SCAN+rVV10", "starting_structure": "a calculated one from the Alexandria database"}, "ground_state": {"method": "r²SCAN+rVV10", "program": "dft", "energy_above_hull_meV_per_atom": 64, "magnetic_order": "none"}, "notes_on_the_results": {"notes": ["The free electrons' plasma energy is 2.73 eV (4.7 along a, 0.2 along b and 0.4 along c). The plasmon is given for light polarised along a, where the crystal conducts best. That polarisation's ε₁ first rises through zero at 1.68 eV, but with an ε₂ of 2.1 that is too damped to count as a plasmon. With such a loss a zero counts only if its width is under a fifth of its energy, and this one's width is 0.49 eV. The lowest zero that is sharp, or has little loss, is the plasmon at 10.79 eV.", "Up to 8 eV, the mean ε₂ of the transitions between bands has local peaks of 9.1 at 4.0 eV and 7.1 at 5.5 eV. For light polarised along a, the ε₂ of the transitions between bands first reaches 1 at 1.60 eV. A clear window, in which it stays under 1 just above the plasmon, is looked for only where the plasmon lies under 5 eV.", "At 633 nm, depending on the polarisation, it reflects 19% along a, 23% along b and 24% along c, a contrast of 5 points.", "Between 0.5 and 5 eV, a small sphere of it in water absorbs with its most prominent peak at 1.44 eV, where its cross-section for each volume is 56 μm² per μm³ and ε is −3.5 + 0.91i for the polarisation that absorbs most. The sphere's plasmon needs ε₁ near −3.5 and a small ε₂.", "From 0.3 eV, the lowest energy that is looked at, to 1.56 eV the crystal is hyperbolic: ε₁ is negative for one polarisation and positive for another, and in both larger in size than ε₂. The loss matters least at 1.06 eV, where ε is −13 + 1.8i along a, 6.4 + 0.00i along b and 6.6 + 0.01i along c. Its upper end is set by the negative ε₁, and just beyond it ε is −1.3 + 1.3i along a.", "Its free electrons move almost only along one direction. Such a metal often opens a gap by a Peierls distortion, which needs a larger cell or less symmetry than the relaxation allows."]}, "run_times": {"this_property": ["r²SCAN+rVV10 single point with independent-particle optics (10 atoms, 162 k-points, 162 bands, k·p interpolation between the k-points): 97 s on 4 vCPUs (AMD EPYC)."]}}